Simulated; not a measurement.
{"material": "amorphous SiO₂/largely crystalline HfO₂ with an oxide layer of 50% Pm and 50% Zr, at 3.6×10¹⁴ cations/cm²", "family": "thinner and thicker dipole layers between amorphous silica and largely crystalline hafnia", "design": {"dopant": "Pm", "codopant": "Zr", "share": 50, "cations": 4}, "added_cations_1e14_per_cm2": {"Pm": 1.81, "Zr": 1.81}, "method": "Learned potentials made this structure. NEP89 quenched the two films, and PET-MAD relaxed them, and then, with every mass set to 25 u, melted the middle of the stack at 5000 K, held it at 3200 K for 4.5 ps, cooled it to 1400 K in 9 ps and then to 100 K, and relaxed it. r²SCAN in our DFT code at 500 eV (PAW, Γ point, dipole correction) then relaxed it for up to 12 steps, towards 0.12 eV/Å. Atoms tagged 0 stayed where the potentials put them, and those tagged 2 moved as one body. The undoped stacks' and crystalline oxides' values were calculated beforehand in our DFT code, with the same PAW files. A threshold shift is the vacuum step of a blank, which is the same stack with a layer of HfO₂, less this stack's. The learned potential is poor for open 4f shells, so it melted La in place of Pm, and only the DFT relaxation tells the two apart. There Pm is trivalent, with its 4f electrons held in the core, so their levels are left out of the gap. The blank's layer has as many cations as this one. What HSE06 adds to the blank is taken from a blank with eight. No cell was tested for whether bonds still join the silica to the hafnia.", "check_against_measurements": "At this dose the method failed its check. With La, Al and Y, mean shifts from the blank were 0.165 V off, where predicting no shift gives 0.166, though the three came out in the measured order. From the stack with no layer, which wasn't the check's zero, they were 0.05 V off. The measured values were interpolated or scaled from other doses, and the other elements and quantities are unchecked at this one. No measured shift was compared for Pm. No measured shift was compared for Zr.", "limits": "There is no silicon channel, gate metal or fixed charge, and the layer was put at the interface by hand. The potentials have no explicit long-range electrostatics. PET-MAD's energies favour large dipoles more than r²SCAN's do, so it probably exaggerates differences between layers. The slab's free faces can set its gap. The melt's height is fixed by an assumed volume for each oxide, which the added thickness mostly repeats.", "note": "This is one small glass. Its step scatters from glass to glass by 0.6 to 1.2 V, depending on the layer, so only the mean of many is a prediction. A state's shares are as our DFT code divides it among the atoms, and another division would give other shares.", "caution": "Some of these results are doubtful; see the notes after them.", "zero_of_the_shifts": "The blank only adds HfO₂ to HfO₂, which should shift nothing, yet its vacuum step lies 0.21 ± 0.05 V from that of the stack with no layer, for an unknown cause. So the zero of these shifts is unsure by about that much, and those from the blank were mostly more negative than the measured ones.", "threshold_shift_of_all_cells_V": {"mean": -0.258, "standard_error": 0.069, "cells": 127, "mean_from_the_stack_with_no_layer": -0.045}, "r2SCAN": {"vacuum_step_hafnia_less_silica_eV": -0.118, "slab_gap_eV": 3.545, "highest_filled_state_shares": {"Si": 0.0, "O": 0.95, "Hf": 0.05, "Pm": 0.0, "Zr": 0.0}, "lowest_empty_state_shares": {"Si": 0.01, "O": 0.39, "Hf": 0.19, "Pm": 0.01, "Zr": 0.39}, "threshold_shift_V": -2.046, "largest_force_left_eV_per_angstrom": 0.064, "dopants": {"Pm": {"effective_coordination_number": 5.19, "oxygen_bond_angstrom": 2.356, "share_of_its_oxygens_on_Si": 0.27, "share_of_its_oxygens_on_Hf": 0.91}, "Zr": {"effective_coordination_number": 3.89, "oxygen_bond_angstrom": 1.981, "share_of_its_oxygens_on_Si": 0.38, "share_of_its_oxygens_on_Hf": 0.62}}, "Si_O_Si_bridges": 44, "oxygens_on_one_Si": 8, "O_O_bonds": 0}, "structure_from_the_learned_potentials": {"cell_angstrom": [10.5, 10.5, 28.0], "elements": "Si Si O O Si O Si O O O O O Si O O O Si O O O O Si O O Si O O O O O Si O O O O O O Si O O Si O O O Si O O O O O O Si O Si O O O Si O Si Si O Si Si Si Si Si O Si O Si O O O O Hf O Hf O O Hf O O Hf Hf Hf O Hf Hf O Hf O O O O O O O O Hf Hf O O O Hf Hf O Hf O O O O O Hf O O Hf Hf O O O Hf O O O O O Hf O O O Hf Hf O O O O Hf Hf Hf O O O O O O O Pm O Zr O O Zr Pm O", "tags": "11101100101010010100111100111001100011101110011100100000011110100000011022212222111112112111122221212221221222112112221111211121112221221121212111111111111", "positions_angstrom": [[9.489, 8.187, 11.574], [10.132, 4.002, 11.46], [9.444, 7.607, 10.067], [8.092, 8.083, 7.786], [0.16, 2.566, 9.026], [7.999, 8.315, 12.187], [3.524, 4.917, 7.811], [3.116, 3.634, 6.866], [1.568, 9.723, 9.922], [4.098, 6.416, 5.319], [2.945, 2.558, 10.836], [0.769, 2.7, 5.89], [0.511, 0.139, 10.725], [2.774, 8.664, 6.289], [2.64, 6.227, 7.452], [7.674, 1.288, 9.671], [5.498, 5.743, 5.951], [0.306, 3.81, 10.028], [1.29, 6.825, 5.363], [4.812, 10.078, 5.883], [3.808, 8.266, 10.338], [4.234, 3.264, 10.189], [0.022, 7.39, 12.525], [3.634, 0.185, 11.109], [6.309, 0.128, 6.077], [5.06, 5.32, 7.458], [4.377, 6.32, 12.254], [2.521, 8.087, 12.615], [3.579, 4.484, 9.347], [6.863, 2.955, 7.52], [2.055, 2.389, 6.846], [5.192, 2.228, 9.34], [5.086, 8.824, 12.59], [10.346, 6.828, 7.704], [1.585, 2.335, 8.404], [8.13, 5.674, 8.798], [1.221, 0.98, 11.957], [7.774, 2.11, 11.066], [7.073, 1.148, 12.163], [6.619, 6.899, 5.895], [1.33, 7.436, 13.508], [10.284, 1.161, 9.716], [6.605, 5.929, 11.07], [3.594, 10.123, 8.318], [2.75, 7.057, 6.058], [9.09, 5.219, 11.318], [7.349, 3.568, 10.435], [9.9, 9.754, 11.446], [6.418, 1.572, 5.318], [9.166, 7.465, 5.463], [9.236, 2.553, 11.723], [3.431, 10.082, 6.712], [10.021, 4.987, 5.953], [7.791, 7.989, 6.178], [2.642, 0.963, 6.348], [6.151, 4.342, 5.344], [6.517, 0.387, 7.662], [3.961, 7.853, 11.927], [1.743, 6.054, 14.269], [3.2, 9.711, 9.857], [2.851, 1.387, 11.943], [9.66, 3.036, 7.873], [7.788, 5.127, 10.324], [9.029, 7.041, 8.625], [10.364, 6.546, 6.093], [6.956, 3.012, 5.887], [6.589, 1.735, 8.548], [8.534, 3.008, 5.491], [9.867, 3.431, 6.298], [10.37, 5.762, 16.902], [5.585, 5.231, 12.151], [7.341, 9.453, 5.625], [5.876, 7.416, 22.676], [8.268, 9.164, 20.669], [3.068, 0.415, 22.623], [4.606, 5.481, 17.809], [5.547, 2.165, 20.865], [9.685, 0.412, 21.154], [5.875, 0.416, 22.676], [3.018, 9.166, 20.666], [3.308, 9.21, 18.533], [8.675, 3.025, 14.413], [1.122, 3.151, 18.007], [2.723, 2.233, 18.572], [10.283, 2.299, 13.706], [7.019, 9.164, 22.253], [9.214, 3.914, 18.855], [5.332, 1.129, 17.179], [4.434, 7.415, 21.149], [4.505, 9.656, 16.824], [8.25, 2.126, 18.654], [9.303, 0.438, 19.103], [5.157, 4.14, 16.162], [5.547, 5.664, 20.864], [3.018, 2.166, 20.667], [0.626, 0.412, 22.679], [3.018, 5.668, 20.667], [3.55, 1.961, 16.693], [8.316, 3.916, 22.628], [6.892, 3.781, 15.248], [1.771, 5.662, 22.254], [5.875, 3.916, 22.678], [0.296, 9.164, 20.866], [4.015, 3.846, 18.938], [7.02, 5.664, 22.254], [1.771, 2.163, 22.254], [6.412, 2.361, 18.237], [7.02, 2.164, 22.254], [0.626, 3.913, 22.682], [3.066, 3.915, 22.622], [5.085, 6.826, 16.178], [4.275, 7.424, 18.875], [8.268, 2.166, 20.67], [1.456, 6.724, 16.267], [1.929, 8.33, 17.353], [3.068, 7.416, 22.625], [9.683, 7.413, 21.154], [4.434, 3.916, 21.15], [1.924, 0.306, 18.249], [6.454, 5.388, 18.456], [9.182, 1.922, 16.852], [8.3, 5.796, 18.316], [0.296, 5.663, 20.867], [4.974, 3.885, 11.488], [0.879, 2.902, 15.272], [9.484, 7.412, 19.047], [0.295, 2.163, 20.869], [8.291, 0.485, 15.701], [7.504, 7.655, 17.489], [6.206, 4.764, 13.569], [0.627, 7.413, 22.679], [1.772, 9.162, 22.253], [9.683, 3.913, 21.155], [1.072, 8.343, 14.835], [8.317, 7.415, 22.629], [8.317, 0.414, 22.627], [6.554, 1.72, 15.524], [8.641, 9.125, 18.432], [4.435, 0.416, 21.151], [10.231, 3.73, 16.777], [5.546, 9.166, 20.863], [7.106, 10.309, 17.406], [8.268, 5.667, 20.669], [2.761, 5.344, 16.713], [4.383, 0.521, 19.005], [7.02, 9.499, 14.745], [3.217, 1.796, 13.428], [1.172, 10.359, 16.135], [0.604, 3.919, 12.695], [6.786, 9.71, 12.782], [9.842, 0.465, 14.411], [9.538, 9.625, 16.705], [6.047, 8.413, 16.349], [3.184, 3.759, 14.92], [8.163, 4.587, 16.545]]}, "structure_after_r2SCAN": {"cell_angstrom": [10.5, 10.5, 28.0], "elements": "Si Si O O Si O Si O O O O O Si O O O Si O O O O Si O O Si O O O O O Si O O O O O O Si O O Si O O O Si O O O O O O Si O Si O O O Si O Si Si O Si Si Si Si Si O Si O Si O O O O Hf O Hf O O Hf O O Hf Hf Hf O Hf Hf O Hf O O O O O O O O Hf Hf O O O Hf Hf O Hf O O O O O Hf O O Hf Hf O O O Hf O O O O O Hf O O O Hf Hf O O O O Hf Hf Hf O O O O O O O Pm O Zr O O Zr Pm O", "tags": "11101100101010010100111100111001100011101110011100100000011110100000011022212222111112112111122221212221221222112112221111211121112221221121212111111111111", "positions_angstrom": [[9.432, 8.228, 11.552], [10.096, 4.059, 11.442], [9.431, 7.638, 10.048], [8.092, 8.083, 7.786], [0.166, 2.598, 9.037], [7.936, 8.352, 12.141], [3.524, 4.917, 7.811], [3.116, 3.634, 6.866], [1.541, 9.79, 9.905], [4.098, 6.416, 5.319], [2.907, 2.571, 10.801], [0.769, 2.7, 5.89], [0.487, 0.182, 10.741], [2.774, 8.664, 6.289], [2.64, 6.227, 7.452], [7.665, 1.3, 9.673], [5.498, 5.743, 5.951], [0.288, 3.86, 10.018], [1.29, 6.825, 5.363], [4.812, 10.078, 5.883], [3.756, 8.306, 10.311], [4.216, 3.255, 10.174], [-0.05, 7.411, 12.492], [3.605, 0.227, 11.139], [6.309, 0.128, 6.077], [5.06, 5.32, 7.458], [4.258, 6.311, 12.138], [2.448, 8.122, 12.581], [3.57, 4.487, 9.339], [6.863, 2.955, 7.52], [2.055, 2.389, 6.846], [5.173, 2.216, 9.317], [5.021, 8.789, 12.576], [10.346, 6.828, 7.704], [1.585, 2.335, 8.404], [8.13, 5.674, 8.798], [1.199, 1.004, 11.97], [7.744, 2.152, 11.056], [7.024, 1.201, 12.143], [6.619, 6.899, 5.895], [1.248, 7.496, 13.475], [10.263, 1.214, 9.742], [6.523, 5.964, 10.975], [3.594, 10.123, 8.318], [2.75, 7.057, 6.058], [9.027, 5.254, 11.31], [7.319, 3.59, 10.394], [9.864, 9.789, 11.433], [6.418, 1.572, 5.318], [9.166, 7.465, 5.463], [9.199, 2.608, 11.706], [3.431, 10.082, 6.712], [10.021, 4.987, 5.953], [7.791, 7.989, 6.178], [2.642, 0.963, 6.348], [6.151, 4.342, 5.344], [6.517, 0.387, 7.662], [3.88, 7.862, 11.891], [1.634, 6.126, 14.26], [3.17, 9.764, 9.868], [2.809, 1.454, 11.964], [9.66, 3.036, 7.873], [7.738, 5.152, 10.309], [9.029, 7.041, 8.625], [10.364, 6.546, 6.093], [6.956, 3.012, 5.887], [6.589, 1.735, 8.548], [8.534, 3.008, 5.491], [9.867, 3.431, 6.298], [10.144, 5.968, 16.836], [5.51, 5.277, 12.073], [7.341, 9.453, 5.625], [5.535, 7.648, 22.606], [7.927, 9.397, 20.598], [2.727, 0.648, 22.553], [4.333, 5.704, 17.772], [5.206, 2.398, 20.794], [9.344, 0.644, 21.084], [5.534, 0.649, 22.606], [2.678, 9.399, 20.596], [3.021, 9.428, 18.458], [8.426, 3.018, 14.355], [0.855, 3.383, 18.06], [2.467, 2.436, 18.511], [10.119, 2.436, 13.744], [6.678, 9.397, 22.183], [8.932, 4.15, 18.801], [5.058, 1.311, 17.088], [4.093, 7.648, 21.079], [4.228, 9.852, 16.745], [7.952, 2.373, 18.598], [8.945, 0.662, 19.033], [4.92, 4.371, 16.026], [5.206, 5.897, 20.794], [2.677, 2.399, 20.596], [0.285, 0.645, 22.609], [2.677, 5.901, 20.597], [3.305, 2.229, 16.62], [7.975, 4.149, 22.558], [6.665, 3.946, 15.206], [1.43, 5.895, 22.184], [5.534, 4.149, 22.607], [-0.045, 9.397, 20.796], [3.745, 4.06, 18.876], [6.68, 5.897, 22.184], [1.43, 2.396, 22.184], [6.117, 2.54, 18.157], [6.679, 2.397, 22.184], [0.285, 4.146, 22.612], [2.726, 4.148, 22.552], [4.751, 7.063, 16.12], [3.983, 7.63, 18.807], [7.927, 2.399, 20.599], [1.269, 6.855, 16.234], [1.65, 8.494, 17.305], [2.727, 7.648, 22.555], [9.342, 7.646, 21.084], [4.094, 4.149, 21.08], [1.658, 0.509, 18.111], [6.187, 5.581, 18.361], [8.909, 2.154, 16.814], [8.022, 6.018, 18.244], [-0.045, 5.896, 20.797], [4.972, 3.877, 11.457], [0.676, 3.104, 15.3], [9.162, 7.648, 18.968], [-0.046, 2.396, 20.799], [8.062, 0.731, 15.627], [7.202, 7.856, 17.388], [6.175, 4.918, 13.484], [0.286, 7.646, 22.609], [1.431, 9.395, 22.183], [9.343, 4.146, 21.085], [0.952, 8.45, 14.757], [7.976, 7.648, 22.558], [7.976, 0.646, 22.556], [6.282, 1.9, 15.462], [8.29, 9.345, 18.374], [4.094, 0.649, 21.081], [10.015, 3.937, 16.792], [5.205, 9.399, 20.793], [6.81, 10.495, 17.267], [7.927, 5.9, 20.599], [2.511, 5.446, 16.705], [4.079, 0.746, 18.923], [6.879, 9.676, 14.647], [3.152, 1.956, 13.426], [0.836, 10.367, 16.107], [0.54, 3.988, 12.695], [6.694, 9.749, 12.7], [9.732, 0.604, 14.433], [9.258, 9.836, 16.676], [5.77, 8.615, 16.229], [2.939, 3.872, 14.958], [7.94, 4.77, 16.466]]}, "notes_on_the_results": {"known_limit": "Where our DFT code holds a lanthanide's 4f shell in the core, it uses pslibrary's PAW files with an added f projector. That projector was set by agreement with VASP, so a repeat in VASP isn't wholly independent. "}, "run_times": ["melt and quench of 2 cells with the learned potential PET-MAD, 64 runs (155 atoms): 2,363 to 4,359 s each on 4 vCPUs (AMD EPYC, Intel Xeon).", "r²SCAN relaxation in our DFT code, 127 runs (155 atoms): 109 to 729 s each on 16 vCPUs (AMD EPYC, Intel Xeon).", "HSE06 single point in our DFT code, 4 runs (155 atoms): 402 to 594 s each on 16 vCPUs (AMD EPYC)."]}